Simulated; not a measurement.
{"formula": "Eu2Fe(BO3)2", "space_group": "C2/m", "property": "relaxed structure and formation energy", "method": {"name": "r²SCAN+U (U = 2.5 eV on Fe)", "program": "dft", "known_error": "On oxides and halides with a U in our tests, it missed measured formation enthalpies by 0.03 eV per atom and volumes by 1% on average. Its competing phases and elements may have used any of our builds. Put on one zero, their energies agreed within 0.13 meV per atom in nine of ten, but about one magnetic run in fifty ended in another state."}, "notes": ["A learned potential took the relaxation's first steps, and DFT finished it. No distortion of lower symmetry was looked for, except any that an order of spins or orbitals brings, so the crystal may be unstable against one.", "The hull is built from a list of measured and predicted phases of these elements, in the same method. Most of those were relaxed by a learned potential and then loosely by DFT, which in a few left the potential's cell as it was.", "The energies of the metals with a U, and of O₂, F₂ and Cl₂, each have a shift that is fitted to measured formation enthalpies.", "A label such as O1 counts that element's sites, in the structure's order.", "Our list of phases has no other structure of this formula, so none was compared.", "r²SCAN can make the volume of a compound of divalent Eu 5% too small.", "r²SCAN+U can choose the wrong magnetic order, or give one to a crystal that really has none."], "caution": "Some of these results are doubtful; see the notes after them.", "structure": {"cell": {"a": 9.193, "b": 5.102, "c": 6.172, "beta": 118.97}, "sites": [["Eu", "4i", 0.2081, 0, 0.6897], ["Fe", "2a", 0, 0, 0], ["B", "4i", 0.4465, 0, 0.2408], ["O", "4i", 0.279, 0, 0.1569], ["O", "8j", 0.0346, 0.2674, 0.283]], "relaxed_in": "r²SCAN+U (U = 2.5 eV on Fe)", "before_relaxation": {"source": "a calculated one from the Alexandria database", "space_group": "C2/m", "cell": {"a": 9.084, "b": 5.212, "c": 6.344, "beta": 119.64}, "sites": [["Eu", "4i", 0.2085, 0, 0.6846], ["Fe", "2a", 0, 0, 0], ["B", "4i", 0.4406, 0, 0.2395], ["O", "4i", 0.2674, 0, 0.1508], ["O", "8j", 0.03, 0.2697, 0.284]]}}, "values": {"formation_energy_eV_per_atom": -2.778, "energy_above_hull_meV_per_atom": 73, "band_gap_eV": 0.11, "gap_is_direct": true, "least_direct_gap_eV": 0.11, "density_g_per_cm3": 6.26, "volume_Å3_per_atom": 11.51, "magnetic_order": "ferrimagnetic", "kind_of_order_is_decided_in_this_method": true, "net_moment_μB_per_formula_unit": 10.0, "dimensions_of_bonding": 3, "is_polar": false, "nearest_neighbours_Å": {"B–O": 1.37, "Fe–O": 2.12, "Eu–O": 2.58}, "neighbours": {"Eu": "9 O at 2.58 to 2.70 Å and 4 B (1 at 2.99, 1 at 3.02 and 2 at 3.05 Å) [2 more B at 3.68 Å]", "Fe": "6 O (4 at 2.12 and 2 at 2.26 Å) [FeO₆ octahedron, angles 80 to 100°]", "B": "3 O (1 at 1.37 and 2 at 1.39 Å) and 4 Eu (1 at 2.99, 1 at 3.02 and 2 at 3.05 Å)", "O1": "1 B at 1.37 Å, 1 Fe at 2.26 Å (B–O–Fe 177°) and 3 Eu (1 at 2.63 and 2 at 2.70 Å)", "O2": "1 B at 1.39 Å, 1 Fe at 2.12 Å (B–O–Fe 124°) and 3 Eu (1 at 2.58, 1 at 2.61 and 1 at 2.69 Å)"}, "shortest_distances_of_other_pairs_Å": {"Eu–Fe": 3.3, "Eu–Eu": 3.38}, "lowest_mixture_of_other_formulas": [{"formula": "Eu12O3(BO3)8", "space_group": "P-62m", "share_of_atoms": 0.618, "formation_energy_eV_per_atom": -3.227, "structure_is_by_analogy": true}, {"formula": "Eu3B8O16", "space_group": "P-1", "share_of_atoms": 0.217, "formation_energy_eV_per_atom": -2.968, "structure_is_by_analogy": true}, {"formula": "Fe3O2(BO3)", "space_group": "Pbam", "share_of_atoms": 0.112, "formation_energy_eV_per_atom": -1.913, "structure_is_from": "the Materials Project"}, {"formula": "Fe", "share_of_atoms": 0.054}], "energy_above_that_mixture_meV_per_atom": 73}, "notes_on_the_results": {"notes": ["Through its 9 O, Eu shares faces with 1 Eu and 1 Fe, edges with 4 Eu, 3 Fe and 3 B, and corners with 6 Eu and 3 B. Through its 6 O, Fe shares faces with 2 Eu, edges with 6 Eu, and corners with 6 B. Through its 3 O, B shares edges with 3 Eu, and corners with 3 Eu and 3 Fe.", "The formation energy is relative to distorted bcc Eu (antiferromagnetic in r²SCAN), Fe's fitted energy, α-rhombohedral B and O₂'s fitted energy.", "The relaxed crystal is itself among the listed phases, one from OQMD.", "The lowest calculated mixture of competing phases rests on the fitted energy of Fe, with which that metal's compounds are usually off by 0.1 eV for each of its atoms, and seldom by over 0.3. Alloys and other metal-rich compounds of Fe are left out in r²SCAN+U, and one of them might lower the mixture.", "Going by its formulas, the lowest mixture of competing phases holds more trivalent Eu than the crystal does. r²SCAN binds that ion too weakly, and so puts the crystal too low against that mixture.", "Occupations of the d shells' natural orbitals, out of 1 for each spin, with U = 2.5 eV on Fe: Fe, majority 1.00 × 3, 0.99 × 2 and minority 0.98, 0.11, 0.10, 0.06, 0.03.", "The electrons with a U may settle in several states, and this is the lowest that a search found in this cell.", "The band gap is direct, at Γ. Both edges of the gap belong to the majority spin. The valence bands are as high at the zone-boundary point k = (0, 0, 0.5), to within 0.01 eV. r²SCAN puts europium's filled 4f states too high, so the real gap may be much wider than r²SCAN's. Here k is in the reciprocal axes of the conventional cell."]}, "run_times": {"relaxation_and_ground_state": ["The learned potential PET-OMat, first guess at the structure, which DFT may not use (11 atoms): 10 s on 4 vCPUs (AMD EPYC).", "r²SCAN+U single point, 2 runs (11 atoms, 72 k-points, spin-polarised): 50 to 55 s each on 4 vCPUs (Intel Xeon).", "r²SCAN+U search for the lowest filling of the orbitals, 2 runs (11 atoms, 3×3×3 k-mesh, spin-polarised, light settings): 13 s to 2.8 min each on 4 vCPUs (Intel Xeon).", "r²SCAN+U single point, 8 runs (11 atoms, spin-polarised): from 9 s (45 k-points, light settings) to 26 s (144 k-points, light settings) on 4 vCPUs (Intel Xeon), summing to 1.9 min.", "r²SCAN+U single point, 13 runs (spin-polarised): from 5 s (22 atoms, 72 k-points, light settings) to 43 s (22 atoms, 160 k-points) on 16 vCPUs, summing to 3.0 min.", "r²SCAN+U relaxation, 4 runs (spin-polarised): from 12 s (11 atoms, 288 k-points, 7 steps) to 58 s (11 atoms, 144 k-points, 7 steps) on 16 vCPUs, summing to 2.1 min.", "r²SCAN+U single point with band energies, 2 runs (11 atoms, 320 k-points, spin-polarised): 18 s (bands at 284 k-points) and 19 s (bands at 20 k-points) on 16 vCPUs (Intel Xeon).", "Together these used 2.0 vCPU-hours."]}}